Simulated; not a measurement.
{"formula": "MnRuRhSn", "space_group": "F-43m", "property": "magnetic moments under pressure", "method": {"name": "r²SCAN, from cells of slightly less and more volume with the shape and atoms relaxed, at 0 K", "program": "dft", "known_error": "In our tests of r²SCAN on three strongly magnetic metals, the net moment's fall with pressure was within 12% of the measured one in two of them, but three times too small in YFe₂, and in 29 crystals whose d ln m/d ln V was 1 or more, another meta-GGA found no magnetic order in half, and typically differed by a factor of two in the rest."}, "notes": ["The values leave out spin–orbit coupling.", "The remaining notes are on the crystal's structure and ground state.", "r²SCAN can give a metal moments that are too large, or that the real one lacks, and can choose the wrong order."], "caution": "The crystal's structure or ground state is in some doubt; see the notes after the results.", "structure": {"cell": {"a": 6.235}, "sites": [["Mn", "4a", 0, 0, 0], ["Ru", "4c", 0.25, 0.25, 0.25], ["Rh", "4d", 0.75, 0.75, 0.75], ["Sn", "4b", 0.5, 0.5, 0.5]], "relaxed_in": "r²SCAN", "starting_structure": "a calculated one from the Alexandria database"}, "values": {"log_moment_slope_with_log_volume": 0.46, "hydrostatic_bulk_modulus_GPa": 193}, "ground_state": {"method": "r²SCAN", "program": "dft", "energy_above_hull_meV_per_atom": 11, "magnetic_order": "antiferromagnetic"}, "notes_on_the_results": {"notes": ["With 2% less and more volume (steps of 0.02 in ln V), and the shape and atoms relaxed, in the same magnetic order, the pressure changes by +4.05 and −3.67 GPa, which is a bulk modulus of 193 GPa.", "The integral of the spin density's size, which is 1.16 μB per atom, changes by −0.92% when squeezed and by +0.92% when stretched, so d ln m/d ln V is 0.46.", "The remaining notes are on the crystal's structure and ground state.", "In its magnetic order, a distortion shifts atoms by up to 0.01 Å, which is averaged out in the structure that is given."]}, "run_times": {"this_property": ["r²SCAN relaxation in a fixed cell, 5 runs (8 atoms, 864 k-points, spin-polarised): from 16 s to 20 s (both of those: 3 steps) on 16 vCPUs (AMD EPYC), summing to 90 s."]}}